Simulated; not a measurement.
{"material": "amorphous Ti₀.₆Si₀.₄O₂ on GaN", "family": "amorphous insulators on GaN and silicon carbide", "design": {"channel": "GaN", "host": "Ti", "guest": "Si", "share": 0.4, "nitrogen": 0}, "what": "one periodic stack of amorphous Ti₀.₆Si₀.₄O₂ and GaN(0001), with two interfaces", "formula": "Ga120Ti23H18N120O85Si15", "method": "Quenched from the melt with the learned potential PET-MAD, and partly relaxed in r²SCAN with the channel's inner planes held. The barriers use this stack's line-up, HSE06 edges for the channel, and dielectric-dependent PBE0 edges for the vibrating glass. The channel is two mirrored halves, whose backs are capped with hydrogen and face each other across a gap.", "check_against_measurements": {"summary": "Barriers for holes were compared with 18 photoemission values from three groups, mostly of simple oxides on GaN. A change of insulator within one group's values was 0.63 eV off, against 1.03 eV for predicting no change, but among the metal oxides alone it was hardly better than predicting no change. Barriers for electrons failed the same check (1.6 eV off, no better than no change), and oxynitrides, the interface's own dipole and the other properties are unchecked.", "properties": {"barrier for holes": {"bar": "missed, with an error in a change of 0.63 eV, where 0.5 was allowed and predicting no change gives 1.03", "least_change_taken_as_resolved": "0.65 eV"}}, "failed": {"barrier for electrons": "an error in a change of 1.63 eV, against a bar of 0.50 and 1.60 for predicting no change"}}, "known_limit": "Against 12 measured cases on GaN and SiC, ten of this method's conduction edges were within about 0.8 eV, as often high as low. MgO's was about 3 eV too low, and that of an oxide of Al and Ti 1.5 eV too high. So a change in the barrier for electrons between insulators was no better than predicting none.", "caveats": ["By our own rule, a cell is partly crystallised if its cations' strongest Bragg peak is over half a perfect crystal's. Glassy ones have 0.15 to 0.4 of it, and some lie between.", "The hybrid's gaps of these glasses can miss those of real films by about 2 eV either way. Silica's is 9.9 eV against a measured 8.9 (Afanas'ev and Stesmans, 2000), and MgO's barriers on GaN are 2.3 eV for holes and 0.1 for electrons, against a measured 1.2 and 2.8 (Supardan and colleagues, 2019)."], "against_photoemission": "This very pair wasn't compared. In the check's TiO₂ on GaN, the insulator's conduction edge over the channel's valence edge is 0.53 eV above one group's measured value, and the barrier for holes is 0.34 eV above one group's measured value. This design may miss by another amount.", "quench_ps": 13.8, "partly_crystallised": false, "strongest_bragg_peak_of_the_cations": 0.252, "barriers_ev": {"electrons": 2.065, "holes": 0.899}, "r2scan_gap_at_one_k_point_ev": 1.867, "largest_force_left_ev_angstrom": 0.245, "structure_from_learned_potential": {"lattice_angstrom": [[9.567, 5.524, 0.0], [-9.567, 5.524, 0.0], [0.0, 0.0, 47.61]], "sites_fractional": [["Ga", 0.9894, 0.4903, 0.5914], ["Ga", 0.1628, 0.8308, 0.5874], ["Ga", 0.9999, 0.0087, 0.5875], ["Ga", 0.1639, 0.333, 0.5901], ["Ga", 0.3296, 0.6643, 0.5908], ["Ga", 0.3333, 0.1669, 0.589], ["Ga", 0.4985, 0.5005, 0.5896], ["Ga", 0.6705, 0.8413, 0.5908], ["Ga", 0.4941, 0.9961, 0.5905], ["Ga", 0.6602, 0.3281, 0.5896], ["Ga", 0.8296, 0.6683, 0.5831], ["Ga", 0.8316, 0.1627, 0.5882], ["N", 0.1576, 0.6581, 0.5767], ["N", 0.3302, 0.9978, 0.5753], ["N", 0.1717, 0.1719, 0.5755], ["N", 0.3332, 0.5014, 0.5762], ["N", 0.4979, 0.8323, 0.5774], ["N", 0.5006, 0.3353, 0.5757], ["N", 0.6644, 0.6709, 0.5759], ["N", 0.8301, 0.0, 0.5734], ["N", 0.6598, 0.1632, 0.5759], ["N", 0.8262, 0.4983, 0.5763], ["N", 0.9972, 0.8362, 0.5758], ["N", 0.9977, 0.3316, 0.5756], ["Ga", 0.1655, 0.6643, 0.5354], ["Ga", 0.3341, 0.0005, 0.5347], ["Ga", 0.1682, 0.1685, 0.5347], ["Ga", 0.3331, 0.5002, 0.5353], ["Ga", 0.4999, 0.8335, 0.5357], ["Ga", 0.5004, 0.3337, 0.5349], ["Ga", 0.6646, 0.6676, 0.5344], ["Ga", 0.8323, 1.0, 0.5339], ["Ga", 0.6654, 0.1656, 0.535], ["Ga", 0.8327, 0.4981, 0.5344], ["Ga", 0.001, 0.8353, 0.534], ["Ga", 0.0, 0.333, 0.535], ["N", 0.0, 0.5, 0.5213], ["N", 0.1667, 0.8333, 0.5213], ["N", 0.0, 0.0, 0.5213], ["N", 0.1667, 0.3333, 0.5213], ["N", 0.3333, 0.6667, 0.5213], ["N", 0.3333, 0.1667, 0.5213], ["N", 0.5, 0.5, 0.5213], ["N", 0.6667, 0.8333, 0.5213], ["N", 0.5, 0.0, 0.5213], ["N", 0.6667, 0.3333, 0.5213], ["N", 0.8333, 0.6667, 0.5213], ["N", 0.8333, 0.1667, 0.5213], ["Ga", 0.0, 0.5, 0.4802], ["Ga", 0.1667, 0.8333, 0.4802], ["Ga", 0.0, 0.0, 0.4802], ["Ga", 0.1667, 0.3333, 0.4802], ["Ga", 0.3333, 0.6667, 0.4802], ["Ga", 0.3333, 0.1667, 0.4802], ["Ga", 0.5, 0.5, 0.4802], ["Ga", 0.6667, 0.8333, 0.4802], ["Ga", 0.5, 0.0, 0.4802], ["Ga", 0.6667, 0.3333, 0.4802], ["Ga", 0.8333, 0.6667, 0.4802], ["Ga", 0.8333, 0.1667, 0.4802], ["N", 0.1667, 0.6667, 0.4668], ["N", 0.3333, 1.0, 0.4668], ["N", 0.1667, 0.1667, 0.4668], ["N", 0.3333, 0.5, 0.4668], ["N", 0.5, 0.8333, 0.4668], ["N", 0.5, 0.3333, 0.4668], ["N", 0.6667, 0.6667, 0.4668], ["N", 0.8333, 1.0, 0.4668], ["N", 0.6667, 0.1667, 0.4668], ["N", 0.8333, 0.5, 0.4668], ["N", 0.0, 0.8333, 0.4668], ["N", 1.0, 0.3333, 0.4668], ["Ga", 0.1667, 0.6667, 0.4257], ["Ga", 0.3333, 1.0, 0.4257], ["Ga", 0.1667, 0.1667, 0.4257], ["Ga", 0.3333, 0.5, 0.4257], ["Ga", 0.5, 0.8333, 0.4257], ["Ga", 0.5, 0.3333, 0.4257], ["Ga", 0.6667, 0.6667, 0.4257], ["Ga", 0.8333, 1.0, 0.4257], ["Ga", 0.6667, 0.1667, 0.4257], ["Ga", 0.8333, 0.5, 0.4257], ["Ga", 0.0, 0.8333, 0.4257], ["Ga", 1.0, 0.3333, 0.4257], ["N", 0.0, 0.5, 0.4122], ["N", 0.1667, 0.8333, 0.4122], ["N", 0.0, 0.0, 0.4122], ["N", 0.1667, 0.3333, 0.4122], ["N", 0.3333, 0.6667, 0.4122], ["N", 0.3333, 0.1667, 0.4122], ["N", 0.5, 0.5, 0.4122], ["N", 0.6667, 0.8333, 0.4122], ["N", 0.5, 0.0, 0.4122], ["N", 0.6667, 0.3333, 0.4122], ["N", 0.8333, 0.6667, 0.4122], ["N", 0.8333, 0.1667, 0.4122], ["Ga", 0.0, 0.5, 0.3711], ["Ga", 0.1667, 0.8333, 0.3711], ["Ga", 0.0, 0.0, 0.3711], ["Ga", 0.1667, 0.3333, 0.3711], ["Ga", 0.3333, 0.6667, 0.3711], ["Ga", 0.3333, 0.1667, 0.3711], ["Ga", 0.5, 0.5, 0.3711], ["Ga", 0.6667, 0.8333, 0.3711], ["Ga", 0.5, 0.0, 0.3711], ["Ga", 0.6667, 0.3333, 0.3711], ["Ga", 0.8333, 0.6667, 0.3711], ["Ga", 0.8333, 0.1667, 0.3711], ["N", 0.1667, 0.6667, 0.3577], ["N", 0.3333, 1.0, 0.3577], ["N", 0.1667, 0.1667, 0.3577], ["N", 0.3333, 0.5, 0.3577], ["N", 0.5, 0.8333, 0.3577], ["N", 0.5, 0.3333, 0.3577], ["N", 0.6667, 0.6667, 0.3577], ["N", 0.8333, 1.0, 0.3577], ["N", 0.6667, 0.1667, 0.3577], ["N", 0.8333, 0.5, 0.3577], ["N", 0.0, 0.8333, 0.3577], ["N", 1.0, 0.3333, 0.3577], ["H", 0.3333, 1.0, 0.3362], ["H", 0.1667, 0.1667, 0.3362], ["H", 0.3333, 0.5, 0.3362], ["H", 0.5, 0.8333, 0.3362], ["H", 0.6667, 0.6667, 0.3362], ["H", 0.6667, 0.1667, 0.3362], ["H", 0.8333, 0.5, 0.3362], ["H", 0.0, 0.8333, 0.3362], ["H", 1.0, 0.3333, 0.3362], ["Ga", 0.9969, 0.4994, 0.0007], ["Ga", 0.1576, 0.8282, 0.9984], ["Ga", 0.0061, 0.0055, 0.9981], ["Ga", 0.1661, 0.3418, 0.9985], ["Ga", 0.3298, 0.6687, 0.0018], ["Ga", 0.3283, 0.1694, 0.0017], ["Ga", 0.4982, 0.4976, 0.0083], ["Ga", 0.6609, 0.83, 0.0017], ["Ga", 0.5044, 0.0049, 0.0007], ["Ga", 0.6707, 0.3346, 0.0001], ["Ga", 0.8357, 0.6712, 0.9996], ["Ga", 0.847, 0.1654, 0.9982], ["N", 0.1629, 0.6652, 0.0144], ["N", 0.3311, 0.9998, 0.0115], ["N", 0.1649, 0.1753, 0.0134], ["N", 0.3347, 0.5035, 0.0143], ["N", 0.4996, 0.8363, 0.0149], ["N", 0.5009, 0.3315, 0.015], ["N", 0.665, 0.6658, 0.0142], ["N", 0.8319, 0.9926, 0.0129], ["N", 0.6767, 0.1691, 0.0121], ["N", 0.8312, 0.5038, 0.0132], ["N", 0.9974, 0.8357, 0.0138], ["N", 0.9997, 0.3331, 0.0143], ["Ga", 0.1655, 0.6665, 0.0547], ["Ga", 0.3323, 0.9987, 0.0539], ["Ga", 0.1653, 0.1678, 0.0543], ["Ga", 0.3311, 0.4999, 0.0556], ["Ga", 0.5001, 0.8337, 0.0552], ["Ga", 0.5004, 0.3315, 0.056], ["Ga", 0.6687, 0.6684, 0.0556], ["Ga", 0.834, 0.9997, 0.0542], ["Ga", 0.6693, 0.167, 0.0539], ["Ga", 0.8335, 0.5009, 0.0543], ["Ga", 0.0, 0.8341, 0.0542], ["Ga", 0.9997, 0.3329, 0.0545], ["N", 0.0, 0.5, 0.068], ["N", 0.1667, 0.8333, 0.068], ["N", 0.0, 0.0, 0.068], ["N", 0.1667, 0.3333, 0.068], ["N", 0.3333, 0.6667, 0.068], ["N", 0.3333, 0.1667, 0.068], ["N", 0.5, 0.5, 0.068], ["N", 0.6667, 0.8333, 0.068], ["N", 0.5, 0.0, 0.068], ["N", 0.6667, 0.3333, 0.068], ["N", 0.8333, 0.6667, 0.068], ["N", 0.8333, 0.1667, 0.068], ["Ga", 0.0, 0.5, 0.1091], ["Ga", 0.1667, 0.8333, 0.1091], ["Ga", 0.0, 0.0, 0.1091], ["Ga", 0.1667, 0.3333, 0.1091], ["Ga", 0.3333, 0.6667, 0.1091], ["Ga", 0.3333, 0.1667, 0.1091], ["Ga", 0.5, 0.5, 0.1091], ["Ga", 0.6667, 0.8333, 0.1091], ["Ga", 0.5, 0.0, 0.1091], ["Ga", 0.6667, 0.3333, 0.1091], ["Ga", 0.8333, 0.6667, 0.1091], ["Ga", 0.8333, 0.1667, 0.1091], ["N", 0.1667, 0.6667, 0.1225], ["N", 0.3333, 1.0, 0.1225], ["N", 0.1667, 0.1667, 0.1225], ["N", 0.3333, 0.5, 0.1225], ["N", 0.5, 0.8333, 0.1225], ["N", 0.5, 0.3333, 0.1225], ["N", 0.6667, 0.6667, 0.1225], ["N", 0.8333, 1.0, 0.1225], ["N", 0.6667, 0.1667, 0.1225], ["N", 0.8333, 0.5, 0.1225], ["N", 0.0, 0.8333, 0.1225], ["N", 1.0, 0.3333, 0.1225], ["Ga", 0.1667, 0.6667, 0.1637], ["Ga", 0.3333, 1.0, 0.1637], ["Ga", 0.1667, 0.1667, 0.1637], ["Ga", 0.3333, 0.5, 0.1637], ["Ga", 0.5, 0.8333, 0.1637], ["Ga", 0.5, 0.3333, 0.1637], ["Ga", 0.6667, 0.6667, 0.1637], ["Ga", 0.8333, 1.0, 0.1637], ["Ga", 0.6667, 0.1667, 0.1637], ["Ga", 0.8333, 0.5, 0.1637], ["Ga", 0.0, 0.8333, 0.1637], ["Ga", 1.0, 0.3333, 0.1637], ["N", 0.0, 0.5, 0.1771], ["N", 0.1667, 0.8333, 0.1771], ["N", 0.0, 0.0, 0.1771], ["N", 0.1667, 0.3333, 0.1771], ["N", 0.3333, 0.6667, 0.1771], ["N", 0.3333, 0.1667, 0.1771], ["N", 0.5, 0.5, 0.1771], ["N", 0.6667, 0.8333, 0.1771], ["N", 0.5, 0.0, 0.1771], ["N", 0.6667, 0.3333, 0.1771], ["N", 0.8333, 0.6667, 0.1771], ["N", 0.8333, 0.1667, 0.1771], ["Ga", 0.0, 0.5, 0.2182], ["Ga", 0.1667, 0.8333, 0.2182], ["Ga", 0.0, 0.0, 0.2182], ["Ga", 0.1667, 0.3333, 0.2182], ["Ga", 0.3333, 0.6667, 0.2182], ["Ga", 0.3333, 0.1667, 0.2182], ["Ga", 0.5, 0.5, 0.2182], ["Ga", 0.6667, 0.8333, 0.2182], ["Ga", 0.5, 0.0, 0.2182], ["Ga", 0.6667, 0.3333, 0.2182], ["Ga", 0.8333, 0.6667, 0.2182], ["Ga", 0.8333, 0.1667, 0.2182], ["N", 0.1667, 0.6667, 0.2316], ["N", 0.3333, 1.0, 0.2316], ["N", 0.1667, 0.1667, 0.2316], ["N", 0.3333, 0.5, 0.2316], ["N", 0.5, 0.8333, 0.2316], ["N", 0.5, 0.3333, 0.2316], ["N", 0.6667, 0.6667, 0.2316], ["N", 0.8333, 1.0, 0.2316], ["N", 0.6667, 0.1667, 0.2316], ["N", 0.8333, 0.5, 0.2316], ["N", 0.0, 0.8333, 0.2316], ["N", 1.0, 0.3333, 0.2316], ["H", 0.3333, 1.0, 0.2531], ["H", 0.1667, 0.1667, 0.2531], ["H", 0.3333, 0.5, 0.2531], ["H", 0.5, 0.8333, 0.2531], ["H", 0.6667, 0.6667, 0.2531], ["H", 0.6667, 0.1667, 0.2531], ["H", 0.8333, 0.5, 0.2531], ["H", 0.0, 0.8333, 0.2531], ["H", 1.0, 0.3333, 0.2531], ["O", 0.621, 0.0158, 0.7765], ["O", 0.8184, 0.2786, 0.6747], ["O", 0.9431, 0.1129, 0.7871], ["O", 0.2811, 0.869, 0.7766], ["O", 0.5241, 0.9883, 0.9623], ["O", 0.6492, 0.909, 0.8734], ["Si", 0.8658, 0.9733, 0.6423], ["O", 0.0852, 0.746, 0.9645], ["O", 0.4394, 0.2825, 0.8507], ["O", 0.6023, 0.786, 0.9617], ["Si", 0.1066, 0.2188, 0.7951], ["O", 0.8554, 0.6358, 0.802], ["Ti", 0.6042, 0.3261, 0.8312], ["O", 0.1803, 0.0114, 0.8727], ["O", 0.4547, 0.9251, 0.7334], ["Si", 0.4167, 0.249, 0.6912], ["Si", 0.4796, 0.1468, 0.642], ["O", 0.9946, 0.073, 0.6219], ["Si", 0.9604, 0.146, 0.9314], ["Ti", 0.0779, 0.6728, 0.6916], ["Ti", 0.2213, 0.0202, 0.7713], ["O", 0.0974, 0.3813, 0.686], ["O", 0.2026, 0.1965, 0.7714], ["O", 0.9125, 0.4419, 0.6269], ["O", 0.2995, 0.0307, 0.8181], ["O", 0.2209, 0.8481, 0.6814], ["O", 0.1826, 0.0139, 0.7359], ["O", 0.1759, 0.384, 0.6272], ["O", 0.0197, 0.1334, 0.7177], ["Ti", 0.7307, 0.848, 0.7263], ["O", 0.0096, 0.7763, 0.9111], ["O", 0.3396, 0.7098, 0.9645], ["O", 0.6719, 0.6557, 0.6704], ["O", 0.7827, 0.4534, 0.8433], ["O", 0.6427, 0.2731, 0.6315], ["O", 0.0336, 0.5466, 0.817], ["Ti", 0.0836, 0.4586, 0.9404], ["O", 0.2517, 0.4102, 0.7321], ["Si", 0.9155, 0.5843, 0.8277], ["Si", 0.1178, 0.7572, 0.9313], ["O", 0.7961, 0.6915, 0.9624], ["O", 0.9166, 0.6583, 0.6792], ["O", 0.4416, 0.1868, 0.9227], ["Si", 0.8057, 0.2939, 0.6414], ["O", 0.9731, 0.531, 0.7197], ["Ti", 0.2721, 0.8088, 0.6479], ["O", 0.4677, 0.8867, 0.8244], ["O", 0.1887, 0.4161, 0.9632], ["O", 0.7138, 0.4595, 0.7453], ["Ti", 0.1902, 0.1871, 0.7256], ["Ti", 0.0181, 0.8458, 0.8755], ["O", 0.691, 0.7463, 0.9086], ["Si", 0.0438, 0.4645, 0.7895], ["O", 0.5915, 0.3708, 0.7975], ["Ti", 0.7683, 0.9967, 0.7978], ["O", 0.102, 0.1352, 0.9242], ["O", 0.6286, 0.3141, 0.9629], ["Si", 0.5021, 0.3111, 0.9464], ["O", 0.4991, 0.0448, 0.8804], ["Si", 0.5267, 0.5275, 0.6597], ["O", 0.2334, 0.6613, 0.7161], ["O", 0.1595, 0.8284, 0.6255], ["Ti", 0.8267, 0.3837, 0.7416], ["Ti", 0.225, 0.5012, 0.655], ["O", 0.4876, 0.4695, 0.7639], ["Si", 0.7633, 0.8972, 0.8915], ["Ti", 0.2196, 0.083, 0.9377], ["Ti", 0.592, 0.0011, 0.8488], ["O", 0.4334, 0.2674, 0.7252], ["Ti", 0.5432, 0.337, 0.7586], ["O", 0.9893, 0.2957, 0.92], ["O", 0.4574, 0.9935, 0.6312], ["O", 0.8546, 0.8258, 0.7062], ["O", 0.5169, 0.3949, 0.6759], ["O", 0.7126, 0.882, 0.6276], ["O", 0.9309, 0.1305, 0.9657], ["O", 0.8693, 0.0588, 0.6704], ["O", 0.7586, 0.0755, 0.8293], ["O", 0.1375, 0.5592, 0.7633], ["O", 0.9082, 0.8563, 0.6516], ["Si", 0.6123, 0.0436, 0.7421], ["O", 0.1559, 0.1875, 0.8253], ["O", 0.4104, 0.6881, 0.7648], ["O", 0.5734, 0.1466, 0.827], ["O", 0.9548, 0.4447, 0.9642], ["O", 0.7903, 0.8583, 0.8158], ["O", 0.8877, 0.897, 0.874], ["O", 0.4334, 0.1355, 0.7732], ["O", 0.6589, 0.2073, 0.7384], ["O", 0.37, 0.1779, 0.6265], ["O", 0.3258, 0.6814, 0.6295], ["O", 0.0498, 0.9152, 0.7884], ["Ti", 0.8666, 0.7978, 0.7905], ["O", 0.806, 0.1664, 0.6256], ["Ti", 0.6552, 0.662, 0.9413], ["O", 0.1135, 0.3691, 0.7976], ["Ti", 0.1149, 0.4653, 0.7251], ["O", 0.4733, 0.8563, 0.9185], ["O", 0.4629, 0.1445, 0.6758], ["O", 0.2576, 0.923, 0.9269], ["O", 0.9908, 0.7135, 0.8502], ["O", 0.1211, 0.0027, 0.9676], ["Ti", 0.4422, 0.0097, 0.7995], ["Si", 0.4823, 0.8304, 0.9514], ["Si", 0.8366, 0.745, 0.6765], ["O", 0.5352, 0.4697, 0.9399], ["O", 0.8831, 0.3828, 0.7776], ["O", 0.5669, 0.6899, 0.7211], ["O", 0.3499, 0.2352, 0.9641], ["O", 0.828, 0.0187, 0.9158], ["O", 0.1376, 0.6288, 0.9215], ["Ti", 0.4287, 0.56, 0.7435], ["O", 0.1362, 0.613, 0.662], ["O", 0.7207, 0.0128, 0.7241], ["Ti", 0.3148, 0.7636, 0.7498], ["O", 0.2525, 0.1994, 0.689], ["Ti", 0.4501, 0.0119, 0.9146], ["Ti", 0.2694, 0.1346, 0.8428], ["Ti", 0.9287, 0.2095, 0.6933], ["O", 0.392, 0.541, 0.6695], ["O", 0.9411, 0.3008, 0.7295], ["O", 0.5306, 0.5112, 0.6265], ["O", 0.7719, 0.8424, 0.7628]]}, "structure_after_r2scan": {"lattice_angstrom": [[9.567, 5.524, 0.0], [-9.567, 5.524, 0.0], [0.0, 0.0, 47.61]], "sites_fractional": [["Ga", 0.9932, 0.4926, 0.5908], ["Ga", 0.1657, 0.832, 0.5879], ["Ga", 0.0033, 0.0105, 0.5872], ["Ga", 0.166, 0.3334, 0.5902], ["Ga", 0.333, 0.6662, 0.5905], ["Ga", 0.3373, 0.1679, 0.5894], ["Ga", 0.5012, 0.5, 0.5896], ["Ga", 0.6743, 0.8432, 0.5907], ["Ga", 0.4972, 0.9979, 0.5907], ["Ga", 0.6632, 0.33, 0.59], ["Ga", 0.8315, 0.669, 0.5838], ["Ga", 0.8343, 0.1644, 0.588], ["N", 0.1611, 0.6604, 0.5766], ["N", 0.3327, 0.9984, 0.5754], ["N", 0.176, 0.1736, 0.5754], ["N", 0.3362, 0.5025, 0.5763], ["N", 0.5013, 0.8345, 0.5774], ["N", 0.5033, 0.3353, 0.5755], ["N", 0.6663, 0.6717, 0.5761], ["N", 0.8335, 0.0021, 0.5732], ["N", 0.6622, 0.1648, 0.576], ["N", 0.8287, 0.4995, 0.5762], ["N", 0.9998, 0.8371, 0.5761], ["N", 0.0008, 0.3333, 0.5754], ["Ga", 0.1659, 0.6648, 0.5354], ["Ga", 0.3344, 0.0006, 0.5349], ["Ga", 0.1691, 0.169, 0.5348], ["Ga", 0.3335, 0.5004, 0.5355], ["Ga", 0.5004, 0.834, 0.5358], ["Ga", 0.5007, 0.3335, 0.535], ["Ga", 0.665, 0.6677, 0.5347], ["Ga", 0.8326, 0.0002, 0.5338], ["Ga", 0.6655, 0.1658, 0.5352], ["Ga", 0.8326, 0.4982, 0.5345], ["Ga", 0.0012, 0.8352, 0.5342], ["Ga", 0.0005, 0.3332, 0.535], ["N", 0.0, 0.5, 0.5213], ["N", 0.1667, 0.8333, 0.5213], ["N", 0.0, 0.0, 0.5213], ["N", 0.1667, 0.3333, 0.5213], ["N", 0.3333, 0.6667, 0.5213], ["N", 0.3333, 0.1667, 0.5213], ["N", 0.5, 0.5, 0.5213], ["N", 0.6667, 0.8333, 0.5213], ["N", 0.5, 0.0, 0.5213], ["N", 0.6667, 0.3333, 0.5213], ["N", 0.8333, 0.6667, 0.5213], ["N", 0.8333, 0.1667, 0.5213], ["Ga", 0.0, 0.5, 0.4802], ["Ga", 0.1667, 0.8333, 0.4802], ["Ga", 0.0, 0.0, 0.4802], ["Ga", 0.1667, 0.3333, 0.4802], ["Ga", 0.3333, 0.6667, 0.4802], ["Ga", 0.3333, 0.1667, 0.4802], ["Ga", 0.5, 0.5, 0.4802], ["Ga", 0.6667, 0.8333, 0.4802], ["Ga", 0.5, 0.0, 0.4802], ["Ga", 0.6667, 0.3333, 0.4802], ["Ga", 0.8333, 0.6667, 0.4802], ["Ga", 0.8333, 0.1667, 0.4802], ["N", 0.1667, 0.6667, 0.4668], ["N", 0.3333, 1.0, 0.4668], ["N", 0.1667, 0.1667, 0.4668], ["N", 0.3333, 0.5, 0.4668], ["N", 0.5, 0.8333, 0.4668], ["N", 0.5, 0.3333, 0.4668], ["N", 0.6667, 0.6667, 0.4668], ["N", 0.8333, 1.0, 0.4668], ["N", 0.6667, 0.1667, 0.4668], ["N", 0.8333, 0.5, 0.4668], ["N", 0.0, 0.8333, 0.4668], ["N", 1.0, 0.3333, 0.4668], ["Ga", 0.1667, 0.6667, 0.4257], ["Ga", 0.3333, 1.0, 0.4257], ["Ga", 0.1667, 0.1667, 0.4257], ["Ga", 0.3333, 0.5, 0.4257], ["Ga", 0.5, 0.8333, 0.4257], ["Ga", 0.5, 0.3333, 0.4257], ["Ga", 0.6667, 0.6667, 0.4257], ["Ga", 0.8333, 1.0, 0.4257], ["Ga", 0.6667, 0.1667, 0.4257], ["Ga", 0.8333, 0.5, 0.4257], ["Ga", 0.0, 0.8333, 0.4257], ["Ga", 1.0, 0.3333, 0.4257], ["N", 0.0, 0.5, 0.4122], ["N", 0.1667, 0.8333, 0.4122], ["N", 0.0, 0.0, 0.4122], ["N", 0.1667, 0.3333, 0.4122], ["N", 0.3333, 0.6667, 0.4122], ["N", 0.3333, 0.1667, 0.4122], ["N", 0.5, 0.5, 0.4122], ["N", 0.6667, 0.8333, 0.4122], ["N", 0.5, 0.0, 0.4122], ["N", 0.6667, 0.3333, 0.4122], ["N", 0.8333, 0.6667, 0.4122], ["N", 0.8333, 0.1667, 0.4122], ["Ga", 0.0, 0.5, 0.3711], ["Ga", 0.1667, 0.8333, 0.3711], ["Ga", 0.0, 0.0, 0.3711], ["Ga", 0.1667, 0.3333, 0.3711], ["Ga", 0.3333, 0.6667, 0.3711], ["Ga", 0.3333, 0.1667, 0.3711], ["Ga", 0.5, 0.5, 0.3711], ["Ga", 0.6667, 0.8333, 0.3711], ["Ga", 0.5, 0.0, 0.3711], ["Ga", 0.6667, 0.3333, 0.3711], ["Ga", 0.8333, 0.6667, 0.3711], ["Ga", 0.8333, 0.1667, 0.3711], ["N", 0.1667, 0.6667, 0.3577], ["N", 0.3333, 1.0, 0.3577], ["N", 0.1667, 0.1667, 0.3577], ["N", 0.3333, 0.5, 0.3577], ["N", 0.5, 0.8333, 0.3577], ["N", 0.5, 0.3333, 0.3577], ["N", 0.6667, 0.6667, 0.3577], ["N", 0.8333, 1.0, 0.3577], ["N", 0.6667, 0.1667, 0.3577], ["N", 0.8333, 0.5, 0.3577], ["N", 0.0, 0.8333, 0.3577], ["N", 1.0, 0.3333, 0.3577], ["H", 0.3333, 1.0, 0.3362], ["H", 0.1667, 0.1667, 0.3362], ["H", 0.3333, 0.5, 0.3362], ["H", 0.5, 0.8333, 0.3362], ["H", 0.6667, 0.6667, 0.3362], ["H", 0.6667, 0.1667, 0.3362], ["H", 0.8333, 0.5, 0.3362], ["H", 0.0, 0.8333, 0.3362], ["H", 1.0, 0.3333, 0.3362], ["Ga", 0.9978, 0.4984, 0.9998], ["Ga", 0.1572, 0.8279, 0.9981], ["Ga", 0.0062, 0.006, 0.9965], ["Ga", 0.1674, 0.3401, 0.9982], ["Ga", 0.3299, 0.6676, 0.0019], ["Ga", 0.3284, 0.1667, 0.0015], ["Ga", 0.4985, 0.4958, 0.0077], ["Ga", 0.6619, 0.8279, 0.0017], ["Ga", 0.5057, 0.0029, 0.0001], ["Ga", 0.6713, 0.332, 0.9998], ["Ga", 0.8366, 0.6691, 0.9998], ["Ga", 0.8489, 0.1631, 0.9982], ["N", 0.163, 0.6636, 0.0144], ["N", 0.3328, 0.9981, 0.0114], ["N", 0.1655, 0.1731, 0.0131], ["N", 0.335, 0.5021, 0.0142], ["N", 0.5007, 0.835, 0.0148], ["N", 0.5016, 0.3301, 0.0147], ["N", 0.6657, 0.6641, 0.0142], ["N", 0.8318, 0.9909, 0.0131], ["N", 0.6773, 0.1668, 0.0119], ["N", 0.8319, 0.5013, 0.013], ["N", 0.9973, 0.8354, 0.0135], ["N", 0.001, 0.3316, 0.014], ["Ga", 0.1653, 0.6661, 0.0546], ["Ga", 0.3326, 0.9983, 0.0537], ["Ga", 0.165, 0.1674, 0.054], ["Ga", 0.3311, 0.4997, 0.0554], ["Ga", 0.5002, 0.8338, 0.0551], ["Ga", 0.5005, 0.3314, 0.0557], ["Ga", 0.6686, 0.6681, 0.0555], ["Ga", 0.8341, 0.9994, 0.0541], ["Ga", 0.6693, 0.1665, 0.0537], ["Ga", 0.8337, 0.5006, 0.0541], ["Ga", 1.0, 0.8344, 0.054], ["Ga", 0.9999, 0.3329, 0.0543], ["N", 0.0, 0.5, 0.068], ["N", 0.1667, 0.8333, 0.068], ["N", 0.0, 0.0, 0.068], ["N", 0.1667, 0.3333, 0.068], ["N", 0.3333, 0.6667, 0.068], ["N", 0.3333, 0.1667, 0.068], ["N", 0.5, 0.5, 0.068], ["N", 0.6667, 0.8333, 0.068], ["N", 0.5, 0.0, 0.068], ["N", 0.6667, 0.3333, 0.068], ["N", 0.8333, 0.6667, 0.068], ["N", 0.8333, 0.1667, 0.068], ["Ga", 0.0, 0.5, 0.1091], ["Ga", 0.1667, 0.8333, 0.1091], ["Ga", 0.0, 0.0, 0.1091], ["Ga", 0.1667, 0.3333, 0.1091], ["Ga", 0.3333, 0.6667, 0.1091], ["Ga", 0.3333, 0.1667, 0.1091], ["Ga", 0.5, 0.5, 0.1091], ["Ga", 0.6667, 0.8333, 0.1091], ["Ga", 0.5, 0.0, 0.1091], ["Ga", 0.6667, 0.3333, 0.1091], ["Ga", 0.8333, 0.6667, 0.1091], ["Ga", 0.8333, 0.1667, 0.1091], ["N", 0.1667, 0.6667, 0.1225], ["N", 0.3333, 1.0, 0.1225], ["N", 0.1667, 0.1667, 0.1225], ["N", 0.3333, 0.5, 0.1225], ["N", 0.5, 0.8333, 0.1225], ["N", 0.5, 0.3333, 0.1225], ["N", 0.6667, 0.6667, 0.1225], ["N", 0.8333, 1.0, 0.1225], ["N", 0.6667, 0.1667, 0.1225], ["N", 0.8333, 0.5, 0.1225], ["N", 0.0, 0.8333, 0.1225], ["N", 1.0, 0.3333, 0.1225], ["Ga", 0.1667, 0.6667, 0.1637], ["Ga", 0.3333, 1.0, 0.1637], ["Ga", 0.1667, 0.1667, 0.1637], ["Ga", 0.3333, 0.5, 0.1637], ["Ga", 0.5, 0.8333, 0.1637], ["Ga", 0.5, 0.3333, 0.1637], ["Ga", 0.6667, 0.6667, 0.1637], ["Ga", 0.8333, 1.0, 0.1637], ["Ga", 0.6667, 0.1667, 0.1637], ["Ga", 0.8333, 0.5, 0.1637], ["Ga", 0.0, 0.8333, 0.1637], ["Ga", 1.0, 0.3333, 0.1637], ["N", 0.0, 0.5, 0.1771], ["N", 0.1667, 0.8333, 0.1771], ["N", 0.0, 0.0, 0.1771], ["N", 0.1667, 0.3333, 0.1771], ["N", 0.3333, 0.6667, 0.1771], ["N", 0.3333, 0.1667, 0.1771], ["N", 0.5, 0.5, 0.1771], ["N", 0.6667, 0.8333, 0.1771], ["N", 0.5, 0.0, 0.1771], ["N", 0.6667, 0.3333, 0.1771], ["N", 0.8333, 0.6667, 0.1771], ["N", 0.8333, 0.1667, 0.1771], ["Ga", 0.0, 0.5, 0.2182], ["Ga", 0.1667, 0.8333, 0.2182], ["Ga", 0.0, 0.0, 0.2182], ["Ga", 0.1667, 0.3333, 0.2182], ["Ga", 0.3333, 0.6667, 0.2182], ["Ga", 0.3333, 0.1667, 0.2182], ["Ga", 0.5, 0.5, 0.2182], ["Ga", 0.6667, 0.8333, 0.2182], ["Ga", 0.5, 0.0, 0.2182], ["Ga", 0.6667, 0.3333, 0.2182], ["Ga", 0.8333, 0.6667, 0.2182], ["Ga", 0.8333, 0.1667, 0.2182], ["N", 0.1667, 0.6667, 0.2316], ["N", 0.3333, 1.0, 0.2316], ["N", 0.1667, 0.1667, 0.2316], ["N", 0.3333, 0.5, 0.2316], ["N", 0.5, 0.8333, 0.2316], ["N", 0.5, 0.3333, 0.2316], ["N", 0.6667, 0.6667, 0.2316], ["N", 0.8333, 1.0, 0.2316], ["N", 0.6667, 0.1667, 0.2316], ["N", 0.8333, 0.5, 0.2316], ["N", 0.0, 0.8333, 0.2316], ["N", 1.0, 0.3333, 0.2316], ["H", 0.3333, 1.0, 0.2531], ["H", 0.1667, 0.1667, 0.2531], ["H", 0.3333, 0.5, 0.2531], ["H", 0.5, 0.8333, 0.2531], ["H", 0.6667, 0.6667, 0.2531], ["H", 0.6667, 0.1667, 0.2531], ["H", 0.8333, 0.5, 0.2531], ["H", 0.0, 0.8333, 0.2531], ["H", 1.0, 0.3333, 0.2531], ["O", 0.6161, 0.021, 0.7814], ["O", 0.8435, 0.2913, 0.6744], ["O", 0.9582, 0.1033, 0.7882], ["O", 0.2974, 0.8662, 0.7772], ["O", 0.5275, 0.9819, 0.9615], ["O", 0.6573, 0.8908, 0.8741], ["Si", 0.875, 0.9798, 0.6419], ["O", 0.0873, 0.733, 0.9652], ["O", 0.4527, 0.275, 0.8531], ["O", 0.6082, 0.7815, 0.9616], ["Si", 0.1204, 0.2093, 0.7962], ["O", 0.8706, 0.6246, 0.8083], ["Ti", 0.6215, 0.3176, 0.8352], ["O", 0.1924, 0.0035, 0.8751], ["O", 0.4785, 0.9062, 0.7341], ["Si", 0.4354, 0.254, 0.693], ["Si", 0.49, 0.1499, 0.6426], ["O", 0.0016, 0.0813, 0.6211], ["Si", 0.9669, 0.1329, 0.9314], ["Ti", 0.0887, 0.6733, 0.6931], ["Ti", 0.2313, 0.0116, 0.7719], ["O", 0.1253, 0.3927, 0.6856], ["O", 0.2149, 0.1873, 0.772], ["O", 0.9217, 0.4491, 0.6265], ["O", 0.3071, 0.025, 0.8202], ["O", 0.2314, 0.8497, 0.6825], ["O", 0.1922, 0.0057, 0.7364], ["O", 0.1831, 0.3895, 0.6269], ["O", 0.0375, 0.1337, 0.7155], ["Ti", 0.746, 0.7976, 0.7324], ["O", 0.0153, 0.7729, 0.9129], ["O", 0.3434, 0.7032, 0.9645], ["O", 0.6893, 0.6563, 0.6666], ["O", 0.8028, 0.4379, 0.848], ["O", 0.6526, 0.2766, 0.632], ["O", 0.0439, 0.5279, 0.8181], ["Ti", 0.0766, 0.4435, 0.9398], ["O", 0.2642, 0.4059, 0.7334], ["Si", 0.9341, 0.5684, 0.8323], ["Si", 0.1229, 0.748, 0.9323], ["O", 0.7983, 0.6816, 0.9624], ["O", 0.9333, 0.6727, 0.6809], ["O", 0.4408, 0.177, 0.9226], ["Si", 0.8181, 0.3013, 0.6415], ["O", 0.9822, 0.5213, 0.7199], ["Ti", 0.2795, 0.8116, 0.6486], ["O", 0.4677, 0.8774, 0.8275], ["O", 0.1859, 0.4069, 0.9624], ["O", 0.7093, 0.4171, 0.7464], ["Ti", 0.2031, 0.1801, 0.726], ["Ti", 0.0315, 0.8357, 0.8767], ["O", 0.7003, 0.7286, 0.9081], ["Si", 0.0557, 0.4517, 0.7899], ["O", 0.6164, 0.361, 0.801], ["Ti", 0.7761, 0.9967, 0.7957], ["O", 0.112, 0.1305, 0.9239], ["O", 0.6277, 0.3037, 0.9627], ["Si", 0.5015, 0.3017, 0.9462], ["O", 0.522, 0.0437, 0.8827], ["Si", 0.5406, 0.5256, 0.659], ["O", 0.2449, 0.6637, 0.7175], ["O", 0.1667, 0.8295, 0.6261], ["Ti", 0.8354, 0.36, 0.7409], ["Ti", 0.2419, 0.5104, 0.6542], ["O", 0.4884, 0.4541, 0.7711], ["Si", 0.7742, 0.8797, 0.8913], ["Ti", 0.2241, 0.0713, 0.9373], ["Ti", 0.6046, 0.9893, 0.8503], ["O", 0.4456, 0.2671, 0.7271], ["Ti", 0.5428, 0.325, 0.7634], ["O", 0.9831, 0.2777, 0.92], ["O", 0.4651, 0.9961, 0.6313], ["O", 0.8526, 0.8417, 0.7023], ["O", 0.5334, 0.4007, 0.6777], ["O", 0.7218, 0.8877, 0.6271], ["O", 0.9386, 0.1175, 0.966], ["O", 0.8785, 0.0644, 0.6699], ["O", 0.7675, 0.0548, 0.8301], ["O", 0.1506, 0.5541, 0.7643], ["O", 0.9223, 0.8634, 0.6495], ["Si", 0.6287, 0.0169, 0.7468], ["O", 0.1697, 0.1811, 0.8266], ["O", 0.4258, 0.6813, 0.7666], ["O", 0.5862, 0.1376, 0.8299], ["O", 0.9489, 0.4306, 0.964], ["O", 0.7601, 0.8291, 0.8025], ["O", 0.8944, 0.8784, 0.8721], ["O", 0.4408, 0.1316, 0.7747], ["O", 0.6966, 0.1713, 0.7341], ["O", 0.3803, 0.1793, 0.6266], ["O", 0.3332, 0.6857, 0.6291], ["O", 0.0633, 0.907, 0.7902], ["Ti", 0.8829, 0.7738, 0.7906], ["O", 0.8154, 0.1732, 0.6253], ["Ti", 0.6575, 0.6527, 0.9416], ["O", 0.1312, 0.3613, 0.7972], ["Ti", 0.133, 0.4679, 0.726], ["O", 0.4783, 0.8445, 0.9184], ["O", 0.4782, 0.1495, 0.6764], ["O", 0.2647, 0.9112, 0.9281], ["O", 0.0196, 0.699, 0.8542], ["O", 0.1246, 0.9923, 0.9675], ["Ti", 0.4495, 0.0023, 0.8031], ["Si", 0.4862, 0.822, 0.9514], ["Si", 0.8499, 0.7544, 0.6747], ["O", 0.5343, 0.4609, 0.9404], ["O", 0.8979, 0.3632, 0.7767], ["O", 0.5783, 0.6494, 0.724], ["O", 0.35, 0.226, 0.9639], ["O", 0.8404, 0.9993, 0.9159], ["O", 0.1366, 0.6168, 0.9217], ["Ti", 0.4363, 0.5423, 0.748], ["O", 0.1459, 0.6164, 0.6627], ["O", 0.7361, 0.9521, 0.7473], ["Ti", 0.3289, 0.7563, 0.7517], ["O", 0.271, 0.2022, 0.6896], ["Ti", 0.4608, 0.0039, 0.9159], ["Ti", 0.2818, 0.1302, 0.8453], ["Ti", 0.96, 0.2231, 0.691], ["O", 0.4102, 0.548, 0.6675], ["O", 0.966, 0.2978, 0.7278], ["O", 0.5391, 0.4967, 0.626], ["O", 0.8306, 0.7319, 0.7546]]}, "definitions": "The barrier for holes is the channel's valence edge less the insulator's, and that for electrons is the insulator's conduction edge less the channel's. By our own rule, the glass's valence edge passes over one filled level for every 20 anions, which in oxides usually puts it 0.2 to 0.7 eV under the highest, and with nitrogen can put it further. Its conduction edge passes over up to as many empty levels that are spread over fewer than ten atoms.", "run_times": ["r²SCAN and HSE06 on the channel's crystal (4 atoms): 11 s on 16 vCPUs (Intel Xeon).", "melt, quench and vibrations of the glass with PET-MAD, 6 runs (105 atoms): 3,016 to 3,149 s each on 4 vCPUs (AMD EPYC).", "r²SCAN relaxation of the glass in the DFT code, 6 runs (105 atoms): 225 to 812 s each on 16 vCPUs (AMD EPYC, Intel Xeon).", "levels of the glass in the DFT code, once with HSE06 and twice with dielectric-dependent PBE0, 6 runs (105 atoms): 251 to 456 s each on 16 vCPUs (AMD EPYC, Intel Xeon).", "melt and quench of the insulator on the channel with PET-MAD, 10 runs (291 atoms): 1,363 to 3,841 s each on 16 vCPUs (AMD EPYC).", "r²SCAN relaxation of the stack in the DFT code, 10 runs (381 atoms): 324 to 1,009 s each on 16 vCPUs (AMD EPYC, Intel Xeon)."]}